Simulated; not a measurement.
{"formula": "TiNbMo2", "space_group": "P4/mmm", "property": "orbital make-up of the electronic states", "method": {"name": "r²SCAN, with Löwdin's projections of the states", "program": "our DFT code", "known_error": "In our tests on 61 crystals, our DFT code and VASP agreed within 0.05 eV on a centre and 1 point on a share nine times in ten, but another choice of orbitals often changes a share by 10 to 60% of itself, and typically moves a centre by 0.1 eV, or by 0.3 for an early metal's d and 0.7 for a metal's p."}, "notes": ["Our DFT code projects the states on free atoms' orbitals, made orthogonal by Löwdin's method, and our own script averages over energy, so counts and shares are approximate.", "A shell's centre is the mean energy of the middle 80% of its filled states, over all its element's atoms, and its marks are the means around their 10% and 90% points. Its count includes its share of the bonds, so a formally empty shell has one too.", "Energies are from the Fermi level, and states are counted down to −17 eV. A shell may have gaps between its marks, so its centre is a mean and needn't be a level. Weight in a distant band can pull a mark far out, and the centre too.", "Densities of states are of both spins, and are converged to about 5%, except beside narrow peaks and in dips. Those at the Fermi level are averaged over about 0.1 eV, so beside a steep edge they take in its tail.", "The rest of the states lies in shells that aren't named, such as most elements' outer s, or in no orbital, as between the atoms. Most metals' empty p shells aren't projected on, so their neighbours' counts and shares take in part of that weight."], "structure": {"cell": {"a": 4.507, "c": 3.188}, "sites": [["Ti", "1a", 0, 0, 0], ["Nb", "1c", 0.5, 0.5, 0], ["Mo", "2e", 0, 0.5, 0.5]], "relaxed_in": "r²SCAN", "starting_structure": "a calculated one from the Alexandria database"}, "values": {"filled_shells": {"Ti 3d": {"electrons_per_atom": 2.8, "centre_eV": -1.4, "lower_mark_eV": -3.2, "upper_mark_eV": -0.2}, "Nb 4d": {"electrons_per_atom": 4.2, "centre_eV": -2.06, "lower_mark_eV": -3.6, "upper_mark_eV": -0.5}, "Mo 4d": {"electrons_per_atom": 5.4, "centre_eV": -1.81, "lower_mark_eV": -3.5, "upper_mark_eV": -0.4}}, "states_at_the_fermi_level_per_eV_per_atom": 1.33, "mean_states_per_eV_per_atom_in_ranges_from_the_fermi_level": {"−1.5 to 0 eV": 1.38, "−0.3 to 0 eV": 1.51, "0 to 0.3 eV": 0.93, "0 to 1.5 eV": 0.55}, "shares_at_the_fermi_level_percent": {"Mo 4d": 49, "Ti 3d": 25, "Nb 4d": 12, "the rest": 14}, "states_at_the_fermi_level_per_eV_per_atom_of_its_element": {"Ti 3d": 1.36, "Nb 4d": 0.62, "Mo 4d": 1.3}}, "ground_state": {"method": "r²SCAN", "program": "our DFT code", "energy_above_hull_meV_per_atom": 56, "magnetic_order": "none"}, "notes_on_the_results": {"notes": ["Within 1.5 eV of the Fermi level the density of states, per eV and atom and averaged over about 0.1 eV, is highest (1.61) at −0.60 eV. It stays above half of that from −2.12 to +0.18 eV, which reaches beyond those 1.5 eV. Within 1.5 eV of the Fermi level it is lowest (0.26) at +1.30 eV."]}, "run_times": {"this_property": ["Our DFT code, r²SCAN single point with density of states (4 atoms, 704 k-points, 4,725-point k-mesh for the density of states): 37 s on 4 vCPUs (Intel Xeon)."]}}